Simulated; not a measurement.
{"formula": "C12H19Cl3N2O", "space_group": "P1", "property": "Bader charges", "method": {"name": "r²SCAN+rVV10, with Bader's analysis of the density", "program": "our DFT code", "known_error": "In our tests on over 100 crystals, our DFT code's and VASP's mean charges of an element differed by 0.01 e in the median, and by about 0.3 e at most, in perchlorates, where our DFT code's match a calculation with all the electrons."}, "notes": ["Sites are numbered by element in the order of the structure's list, and are given only where an element's atoms differ by 0.05 e or more.", "A Bader charge is not an oxidation state: in a salt it's usually smaller, and in an alloy it also counts how the atoms share the space.", "Our own script averages the atoms' charges, and gives any maximum of the density on a bond between two like atoms of a non-metal or metalloid to those atoms.", "The remaining notes are on the crystal's structure and ground state.", "In a crystal of molecules, the gap in r²SCAN+rVV10 was typically 35 to 45% narrower than by G₀W₀ in our tests."], "structure": {"cell": {"a": 6.847, "b": 9.072, "c": 11.712, "alpha": 76.67, "beta": 88.15, "gamma": 86.66}, "sites": [["C", "1a", 0, 0, 0], ["C", "1a", 0.0058, 0.474, 0.9117], ["C", "1a", 0.0077, 0.3306, 0.6008], ["C", "1a", 0.0085, 0.1444, 0.3094], ["C", "1a", 0.0791, 0.0571, 0.6589], ["C", "1a", 0.1025, 0.4484, 0.2975], ["C", "1a", 0.1285, 0.2042, 0.652], ["C", "1a", 0.1424, 0.6126, 0.2937], ["C", "1a", 0.1734, 0.6969, 0.166], ["C", "1a", 0.1842, 0.1804, 0.3526], ["C", "1a", 0.2115, 0.9645, 0.0374], ["C", "1a", 0.2314, 0.3285, 0.3478], ["C", "1a", 0.3075, 0.1068, 0.051], ["C", "1a", 0.3311, 0.8911, 0.9519], ["C", "1a", 0.6746, 0.5835, 0.9589], ["C", "1a", 0.6987, 0.371, 0.8563], ["C", "1a", 0.7769, 0.1525, 0.5636], ["C", "1a", 0.7952, 0.5116, 0.8729], ["C", "1a", 0.8292, 0.2993, 0.5582], ["C", "1a", 0.8449, 0.7792, 0.7464], ["C", "1a", 0.851, 0.8691, 0.6189], ["C", "1a", 0.8852, 0.2689, 0.2572], ["C", "1a", 0.9018, 0.03, 0.6142], ["C", "1a", 0.9284, 0.4174, 0.2516], ["H", "1a", 0.005, 0.3944, 0.9972], ["H", "1a", -0.002, 0.5573, 0.5312], ["H", "1a", 0.0093, 0.6642, 0.3267], ["H", "1a", 0.0408, 0.6944, 0.1177], ["H", "1a", 0.0795, 0.5742, 0.9205], ["H", "1a", 0.0917, 0.4222, 0.8496], ["H", "1a", 0.113, 0.7806, 0.5857], ["H", "1a", 0.1234, 0.9041, 0.2152], ["H", "1a", 0.1827, 0.964, 0.6948], ["H", "1a", 0.1957, 0.4936, 0.6123], ["H", "1a", 0.2312, 0.1579, 0.1169], ["H", "1a", 0.2972, 0.644, 0.1266], ["H", "1a", 0.2615, 0.7943, 0.933], ["H", "1a", 0.3051, 0.19, 0.9673], ["H", "1a", 0.3473, 0.9741, 0.8691], ["H", "1a", 0.3603, 0.8549, 0.1884], ["H", "1a", 0.3664, 0.3504, 0.3851], ["H", "1a", 0.4177, 0.6529, 0.3209], ["H", "1a", 0.4596, 0.0789, 0.0766], ["H", "1a", 0.4764, 0.8541, 0.9866], ["H", "1a", 0.5305, 0.6228, 0.9232], ["H", "1a", 0.5477, 0.4003, 0.8291], ["H", "1a", 0.6553, 0.4985, 0.0403], ["H", "1a", 0.6384, 0.1344, 0.528], ["H", "1a", 0.6501, 0.628, 0.7212], ["H", "1a", 0.7066, 0.8695, 0.5813], ["H", "1a", 0.6983, 0.2866, 0.9394], ["H", "1a", 0.745, 0.678, 0.9807], ["H", "1a", 0.7333, 0.8316, 0.795], ["H", "1a", 0.7769, 0.3208, 0.7905], ["H", "1a", 0.8223, 0.509, 0.2165], ["H", "1a", 0.827, 0.9809, 0.2917], ["H", "1a", 0.8868, 0.574, 0.697], ["H", "1a", 0.9155, 0.055, 0.0607], ["H", "1a", 0.926, 0.8983, 0.9951], ["H", "1a", 0.9875, 0.7763, 0.786], ["H", "1a", 0.9985, 0.0762, 0.9129], ["H", "1a", 1.0004, 0.9223, 0.3924], ["O", "1a", 0.2967, 0.6277, 0.3663], ["O", "1a", 0.983, 0.7964, 0.5496], ["N", "1a", 0.0538, 0.4766, 0.5985], ["N", "1a", 0.2173, 0.8576, 0.1585], ["N", "1a", 0.7929, 0.6209, 0.7525], ["N", "1a", 0.9658, -0.0046, 0.3142], ["Cl", "1a", 0.3447, 0.0297, 0.4142], ["Cl", "1a", 0.3513, 0.237, 0.706], ["Cl", "1a", 0.3573, 0.6971, 0.6955], ["Cl", "1a", 0.6527, 0.7807, 0.2169], ["Cl", "1a", 0.6644, 0.233, 0.2022], ["Cl", "1a", 0.6718, 0.4523, 0.4984]], "relaxed_in": "r²SCAN+rVV10", "starting_structure": "a measured one from the Crystallography Open Database"}, "values": {"mean_charges_e": {"C": 0.14, "H": 0.16, "O": -1.17, "N": -1.18, "Cl": -0.42}, "charges_of_unlike_sites_e": {"C1": -0.03, "C2": -0.03, "C3": 0.53, "C4": 0.5, "C5": 0.0, "C6": -0.02, "C7": 0.04, "C8": 0.58, "C9": 0.28, "C10": 0.06, "C11": 0.31, "C12": 0.02, "C13": -0.04, "C14": -0.04, "C15": -0.04, "C16": -0.04, "C17": 0.01, "C18": 0.31, "C19": 0.06, "C20": 0.28, "C21": 0.55, "C22": 0.04, "C23": 0.0, "C24": 0.0, "H1": 0.03, "H2": 0.45, "H3": 0.05, "H4": 0.06, "H5": 0.01, "H6": 0.03, "H7": 0.6, "H8": 0.49, "H9": 0.11, "H10": 0.46, "H11": 0.02, "H12": 0.06, "H13": 0.01, "H14": 0.03, "H15": 0.04, "H16": 0.48, "H17": 0.1, "H18": 0.6, "H19": 0.04, "H20": 0.04, "H21": 0.04, "H22": 0.04, "H23": 0.04, "H24": 0.09, "H25": 0.48, "H26": 0.06, "H27": 0.03, "H28": 0.01, "H29": 0.06, "H30": 0.02, "H31": 0.11, "H32": 0.45, "H33": 0.48, "H34": 0.03, "H35": 0.01, "H36": 0.06, "H37": 0.03, "H38": 0.48, "N1": -1.25, "N2": -1.11, "N3": -1.1, "N4": -1.25, "Cl1": -0.24, "Cl2": -0.26, "Cl3": -0.78, "Cl4": -0.78, "Cl5": -0.26, "Cl6": -0.23}, "mean_basin_volumes_Å3": {"C": 8.8, "H": 5.5, "O": 15.9, "N": 11.9, "Cl": 31.0}}, "ground_state": {"method": "r²SCAN+rVV10", "program": "our DFT code", "energy_above_hull_meV_per_atom": 175, "magnetic_order": "none"}, "notes_on_the_results": {"notes": ["The basins leave out 3% of the cell, where the density is under 0.001 electrons per bohr³."]}, "run_times": {"this_property": ["Our DFT code, r²SCAN+rVV10 single point with Bader charges (74 atoms, 60 k-points): 38 s on 16 vCPUs (AMD EPYC)."]}}